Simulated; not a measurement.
{"formula": "MoTe2", "space_group": "P-6m2", "property": "point defect", "of": {"defect": "Te on Mo's site", "site": ["Mo", "2h", "1/3", "2/3", 0.3222]}, "method": {"name": "r²SCAN+rVV10 supercell at one k-point, searched from several starting structures in PBEsol, corrected for its size, and set against HSE06's band edges", "program": "VASP 6.6.1, with our DFT code for the band edges and the permittivity, and pydefect 0.10.1 for the correction", "known_error": "This sort of defect wasn't checked systematically, but donors' levels deeper than 0.1 eV were 0.4 eV from measured ones on average, and anion vacancies' 0.6 eV; formation energies were 0.5 eV off for Schottky and Frenkel pairs, nearly all in halides, and a like calculation of neutral oxygen vacancies was 0.8 eV off."}, "notes": ["Charges from +2 to −2 were calculated, in a supercell of 81 atoms whose images lie 10.6 Å apart. There, at one mean-value k-point, away from Γ, VASP relaxed 18 defect structures with PBEsol, and then, with r²SCAN+rVV10, the best at each charge that the defect held. A relaxation stops, often at its first step in the second functional, once it is predicted to gain under 4 meV more in the first or 8 meV in the second, and that gain is counted. One that runs out of steps may have up to 50 meV left. The size correction (after Kumagai and Oba) uses a static permittivity of 7.2 to 19.6 by axis. Of two sites it is on the one that is lowest at a charge of +2, by 0.17 eV in PBEsol. Its other charges were started only there, and on another site its levels may differ.", "The remaining notes are on the crystal's structure and ground state.", "Without spin–orbit coupling, a narrow gap in r²SCAN+rVV10 of a compound of Sb, Te, Hg or Tl can be too wide as well as too narrow."], "caution": "Some of these results are doubtful; see the notes after them.", "structure": {"cell": {"a": 3.54, "c": 22.015}, "sites": [["Mo", "1a", 0, 0, 0], ["Mo", "2h", "1/3", "2/3", 0.3222], ["Te", "2g", 0, 0, 0.2406], ["Te", "2g", 0, 0, 0.4037], ["Te", "2h", "1/3", "2/3", 0.0815]], "relaxed_in": "r²SCAN+rVV10", "starting_structure": "a calculated one from the Alexandria database"}, "values": {"host_band_gap_eV": 1.28, "stable_charges": [1, 0, -1, -2], "transition_levels": [{"charges": "+1/0", "above_valence_band_eV": 0.41, "below_conduction_band_eV": 0.87}, {"charges": "0/-1", "above_valence_band_eV": 0.66, "below_conduction_band_eV": 0.62}, {"charges": "-1/-2", "above_valence_band_eV": 1.17, "below_conduction_band_eV": 0.1}], "formation_energy_with_fermi_level_at_valence_band_top_eV": {"+1": 2.71, "0": 3.11, "-1": 3.77, "-2": 4.95}, "formation_energy_with_fermi_level_in_mid_gap_eV": 3.11, "growth_for_these_energies": {"favours_the_defect": "most", "chemical_potentials_from_elements_at_0_K_eV": {"Te": 0.0, "Mo": -0.88}, "in_equilibrium_with": ["elemental Te"]}, "opposite_growth": {"chemical_potentials_from_elements_at_0_K_eV": {"Te": -0.31, "Mo": -0.27}, "in_equilibrium_with": ["solid Mo₃Te₄ from the Materials Project"], "adds_to_formation_energy_eV": 0.92}, "unpaired_electrons": {"+1": 1, "0": 0, "-1": 1, "-2": 0}, "capture_of_a_carrier": {"charge_before": -1, "captures": "hole", "zero_phonon_line_eV": 0.66, "relaxation_energy_eV": 0.05, "mean_phonon_energy_meV": null, "huang_rhys_factor": null, "classical_barrier_to_nonradiative_capture_eV": null, "emission_peak_if_radiative_eV": 0.61, "emission_width_at_300_K_eV": 0.12}}, "ground_state": {"method": "r²SCAN+rVV10", "program": "our DFT code", "energy_above_hull_meV_per_atom": 11, "magnetic_order": "none"}, "notes_on_the_results": {"notes": ["Aligned by the mean electrostatic potential, HSE06's valence-band top lies 0.21 eV below r²SCAN+rVV10's, and its conduction-band bottom 0.13 eV above r²SCAN+rVV10's, whose gap is 0.94 eV with the supercell's settings. These values leave out spin–orbit coupling, which narrows the ground state's gap by 0.02 eV. Unless it is said below, a deep level stays put while those edges move, so its depth changes by that edge's shift.", "At a charge of +1, with one unpaired electron and 65% of the atoms' spin on two Te and two Mo, it has 6 Te at 2.83 to 3.41 Å and 2 Mo at 2.92 Å, where Mo had 6 Te at 2.72 Å, and lies 0.8 Å off the site. At a charge of 0, it has 6 Te at 2.83 to 3.36 Å and 2 Mo at 2.97 to 3.01 Å, where Mo had 6 Te at 2.72 Å, and lies 0.7 Å off the site. At a charge of −1, with one unpaired electron and 60% of the atoms' spin on two Mo, it has 6 Te at 2.83 to 3.38 Å and 2 Mo at 2.99 to 3.03 Å, where Mo had 6 Te at 2.72 Å, and lies 0.7 Å off the site. At a charge of −2, it has 6 Te at 2.83 to 3.34 Å and 2 Mo at 2.98 to 3.08 Å, where Mo had 6 Te at 2.72 Å, and lies 0.7 Å off the site.", "At a charge of −1 the defect can capture a hole from the valence-band top, which frees 0.66 eV. The atoms then move, by 1.5 amu^½ Å in mass-weighted distance, and give 0.05 eV to phonons, so the emission peaks at 0.61 eV. They relax too little within the cell for the phonons' energy to be told from noise, but by a classical estimate the band is 0.12 eV wide at half its height at 300 K. As it came, that energy is 17 meV, for a Huang–Rhys factor of 2.9, which is only for information. The two states' parabolas cross 1.9 eV up, which is the classical barrier to capture without light. Any error in HSE06's gap passes into these energies. With so little relaxation the barrier can't be told from noise either. In our tests in GaN, this method's emission peaks were 0.15 to 0.9 eV too low.", "That near the conduction-band bottom, and at so high a charge, (−1/−2) may not lie in the gap at all, given the error of the correction for the cell's size. Not every starting structure settled in the search for a distortion that traps a hole at a charge of −2, so a lower state at a charge of −1 may have been missed.", "The level (−1/−2) lies inside r²SCAN's own conduction band, and would leave the gap if it moved with that edge to HSE06's. Only the nearest neighbours are listed, so longer bonds may be left out.", "The remaining notes are on the crystal's structure and ground state.", "The crystal lies 11 meV per atom above another structure of this formula, a measured one (COD 9009147) in space group P6_3/mmc."]}, "run_times": {"this_property": ["Our DFT code, r²SCAN single point, 2 runs (9 atoms): 6 s (49 k-points) and 12 s (242 k-points) on 4 vCPUs (AMD EPYC).", "Our DFT code, r²SCAN single point with band energies, 3 runs (9 atoms): from 11 s (128 k-points, bands at 4 k-points) to 22 s (162 k-points, bands at 75 k-points) on 4 vCPUs (AMD EPYC), summing to 47 s.", "Our DFT code, HSE06 single point with band energies (9 atoms, 128 k-points, bands at 3 k-points): 1.9 min on 16 vCPUs (AMD EPYC).", "Our DFT code, HSE06 single point (9 atoms, 128 k-points): 57 s on 16 vCPUs (AMD EPYC).", "Our DFT code, r²SCAN DFPT Γ-point phonons, permittivity and Born charges with their ground state (9 atoms, 162 k-points, further k-points of its own for the field's response): 67 s on 16 vCPUs (AMD EPYC).", "pydefect, finite-size charge corrections, 16 runs: 2 to 6 s each on 4 vCPUs, summing to 45 s.", "Its runs, timed or not, include those on the perfect crystal, and any on an element, but not those behind its hull of competing phases."]}}